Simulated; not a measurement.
{"formula": "CaHfTeO6", "space_group": "P-31c", "property": "relaxed structure and formation energy", "method": {"name": "r²SCAN", "program": "dft", "known_error": "On oxides and halides in our tests, it missed measured formation enthalpies by 0.07 eV per atom and volumes by 1% on average. Its competing phases and elements may have used any of our builds. Put on one zero, their energies agreed within 0.13 meV per atom in nine of ten, but about one magnetic run in fifty ended in another state."}, "notes": ["A learned potential took the relaxation's first steps, and DFT finished it. No distortion of lower symmetry was looked for, except any that an order of spins or orbitals brings, so the crystal may be unstable against one.", "The values with spin–orbit coupling rest on a further run, with no atom moved. All the others leave it out.", "The hull is built from a list of measured and predicted phases of these elements, in the same method. Most of those were relaxed by a learned potential and then loosely by DFT, which in a few left the potential's cell as it was.", "In our tests the cohesive energies of 22 transition metals missed by 0.4 eV per atom on average, and a compound carries its elements' errors in proportion.", "The formation energy is relative to fcc Ca, hcp Hf, trigonal Te and O₂ molecules.", "Our list of phases has no other structure of this formula, so none was compared.", "The gap in r²SCAN is typically 20 to 30% too narrow, by our tests."], "values": {"formation_energy_eV_per_atom": -2.549, "energy_above_hull_meV_per_atom": 27, "cohesive_energy_eV_per_atom": 5.63, "band_gap_eV": 3.84, "gap_is_direct": false, "least_direct_gap_eV": 3.9, "density_g_per_cm3": 6.01, "volume_Å3_per_atom": 13.57, "magnetic_order": "none", "formation_energy_with_spin_orbit_eV_per_atom": -2.54, "band_gap_with_spin_orbit_eV": 3.84, "least_direct_gap_with_spin_orbit_eV": 3.88, "dimensions_of_bonding": 3, "is_polar": false, "nearest_neighbours_Å": {"Te–O": 1.93, "Hf–O": 2.09, "Ca–O": 2.41}, "neighbours": {"Ca": "6 O at 2.41 Å [CaO₆ octahedron]", "Hf": "6 O at 2.09 Å [HfO₆ octahedron, angles 76 to 96°]", "Te": "6 O at 1.93 Å [TeO₆ octahedron, angles 83 to 93°]", "O": "1 Te at 1.93 Å, 1 Hf at 2.09 Å (Te–O–Hf 100°) and 1 Ca at 2.41 Å"}, "shortest_distances_of_other_pairs_Å": {"Ca–Hf": 3.95}, "lowest_mixture_of_other_formulas": [{"formula": "CaTeO4", "space_group": "Pbcn", "share_of_atoms": 0.667, "formation_energy_eV_per_atom": -1.963, "structure_is_from": "the Materials Project"}, {"formula": "HfO2", "space_group": "P2_1/c", "share_of_atoms": 0.333, "formation_energy_eV_per_atom": -3.802, "structure_is_from": "the Materials Project"}], "energy_above_that_mixture_meV_per_atom": 27}, "structure": {"cell": {"a": 5.349, "c": 9.855}, "sites": [["Ca", "2b", 0, 0, 0], ["Hf", "2c", "1/3", "2/3", 0.25], ["Te", "2d", "2/3", "1/3", 0.25], ["O", "12i", 0.0223, 0.3794, 0.641]], "relaxed_in": "r²SCAN", "before_relaxation": {"source": "a calculated one from the Alexandria database", "space_group": "P-31c", "cell": {"a": 5.389, "c": 10.029}, "sites": [["Ca", "2b", 0, 0, 0], ["Hf", "2c", "1/3", "2/3", 0.25], ["Te", "2d", "2/3", "1/3", 0.25], ["O", "12i", 0.0196, 0.3785, 0.6415]]}}, "notes_on_the_results": {"notes": ["Through its 6 O, Ca shares corners with 6 Hf and 6 Te. Through its 6 O, Hf shares edges with 3 Te, and corners with 6 Ca. Through its 6 O, Te shares edges with 3 Hf, and corners with 6 Ca.", "No moments survive from a start with parallel spins.", "The band gap is indirect, from M to Γ. The least direct gap lies at Γ."]}, "run_times": {"relaxation_and_ground_state": ["The learned potential PET-MAD, first guess at the structure, which DFT may not use (18 atoms): 15 s on 4 vCPUs (AMD EPYC).", "r²SCAN single point, 3 runs (18 atoms): from 9 s (32 k-points) to 22 s (196 k-points) on 4 vCPUs (AMD EPYC), summing to 50 s.", "r²SCAN relaxation (18 atoms, 48 k-points, 5 steps): 18 s on 4 vCPUs (AMD EPYC).", "r²SCAN single point with band energies (18 atoms, 48 k-points, bands at 52 k-points): 9 s on 16 vCPUs (AMD EPYC).", "r²SCAN single point with band energies (18 atoms, 48 k-points, bands at 21 k-points): 16 s on 4 vCPUs (AMD EPYC).", "r²SCAN+SOC single point with band energies (18 atoms, 32 k-points, bands at 10 k-points): 15 s on 16 vCPUs (AMD EPYC).", "Together these used 13 vCPU-minutes."]}}